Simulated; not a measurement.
{"formula": "MgGeAs2", "space_group": "I-42d", "property": "electronic permittivity and Born charges", "method": {"name": "HSE06 perturbation theory, with the ions held, on the structure from r²SCAN", "program": "dft", "known_error": "In our tests of HSE06 on 19 crystals without moments, the electronic permittivity was typically 2% from the measured one, and at worst 35% too low."}, "notes": ["The structure's stability wasn't tested in HSE06.", "The remaining notes are on the crystal's structure and ground state.", "The gap in r²SCAN is typically 20 to 30% too narrow, by our tests."], "caution": "Some of these results are doubtful; see the notes after them.", "structure": {"cell": {"a": 5.963, "c": 11.097}, "sites": [["Mg", "4a", 0, 0, 0], ["Ge", "4b", 0, 0, 0.5], ["As", "8d", 0.2753, 0.25, 0.125]], "relaxed_in": "r²SCAN", "starting_structure": "a calculated one from the Materials Project"}, "values": {"electronic_permittivity": null, "refractive_index": null, "principal_refractive_indices": null, "birefringence": null, "reflectance_below_the_gap": null, "electronic_polarisability_Å3_per_formula_unit": null, "electronic_permittivity_tensor": null, "born_charges_e": null}, "ground_state": {"method": "r²SCAN", "program": "dft", "energy_above_hull_meV_per_atom": 8, "magnetic_order": "none"}, "notes_on_the_results": {"notes": ["The numbers that follow are only as calculated, and are too unsure to count as results. The response to a field didn't converge with the k-points of our usual mesh, and a run on a finer one gave no result.", "Electronic permittivity ε∞, with the ions held: 8.68 in the plane of a and b and 9.28 along c, with a mean of 8.88. Well below the gap and above the vibrations, the mean gives a refractive index of 2.980, and the birefringence is 0.101, with the higher index for a field along c.", "Born charges in e, as means over directions: Mg +1.91 (principal values +1.56, +2.09 and +2.09), Ge +2.06, As −1.99 (principal values −2.21, −2.00 and −1.75).", "Where the gap without exact exchange is narrow or closed, as it is here, HSE06's electronic permittivity can be far off."]}, "run_times": {"this_property": ["HSE06 single point (8 atoms, 36 k-points): 51 s on 16 vCPUs (AMD EPYC).", "HSE06 DFPT permittivity and Born charges with their ground state (8 atoms, 36 k-points): 6.5 min on 16 vCPUs (AMD EPYC).", "r²SCAN DFPT permittivity and Born charges with their ground state (8 atoms, 36 k-points): 70 s on 4 vCPUs (AMD EPYC).", "r²SCAN DFPT permittivity and Born charges with their ground state (8 atoms, 147 k-points, 256-point k-mesh for the field's response in a reduced basis): 70 s on one H100 GPU.", "r²SCAN DFPT permittivity and Born charges with their ground state (8 atoms, 432 k-points, 1,176-point k-mesh for the field's response in a reduced basis): 21 min on 16 vCPUs (AMD EPYC).", "HSE06 DFPT permittivity and Born charges with their ground state, unfinished (8 atoms, 6×6×6 k-mesh): 5.0 h on 16 vCPUs (AMD EPYC).", "Together these used 88 vCPU-hours and 70 s of an H100."]}}